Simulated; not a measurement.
{"formula": "YCu3Mn4O12", "space_group": "Im-3", "property": "magnetic ground state among collinear orders", "method": {"name": "r²SCAN", "program": "dft", "known_error": "On oxides and halides that come out as metals without a U in our tests, it told rightly whether a magnet has a net moment or is an antiferromagnet in 25 of 44, and gave moments to 32 of 38 that have no magnetic order. Its competing phases and elements may have used any of our builds. Put on one zero, their energies agreed within 0.13 meV per atom in nine of ten, but about one magnetic run in fifty ended in another state."}, "notes": ["The moments are spins alone, and a site's is that within a sphere whose radius is about 0.4 of its atom's shortest bond.", "The polarisation is averaged over about 0.1 eV.", "r²SCAN binds monovalent Cu in oxides too weakly against divalent Cu and the metal, by about 0.1 eV for each Cu atom in our test against measurement. So it makes Cu₂O unstable against CuO and Cu, though the real one is stable.", "Without a U, r²SCAN can turn an insulating oxide or halide with moments into a metal.", "r²SCAN can give a metal moments that are too large, or that the real one lacks, and can choose the wrong order."], "caution": "Some of these results are doubtful; see the notes after them.", "structure": {"cell": {"a": 7.233}, "sites": [["Y", "2a", 0, 0, 0], ["Cu", "6b", 0, 0.5, 0.5], ["Mn", "8c", 0.25, 0.25, 0.25], ["O", "24g", 0, 0.178, 0.2981]], "relaxed_in": "r²SCAN", "starting_structure": "a calculated one from the Materials Project"}, "values": {"magnetic_order": "ferrimagnetic", "kind_of_order_is_decided_in_this_method": true, "net_moment_μB_per_formula_unit": 10.0, "magnetisation_T": 0.62, "site_moments_μB": {"Cu": -0.61, "Mn": 2.71, "O": -0.05}, "spin_polarisation_at_fermi_level_percent": 100, "whole_band_gap_of_the_insulating_spin_eV": 1.35, "list_of_orders": [{"order": "parallel spins on Mn with Cu opposed", "energy_meV_per_magnetic_atom": 0}, {"order": "spins opposed in 1/3 of the Mn–Mn pairs at 3.62 Å and half at 5.11 Å", "energy_meV_per_magnetic_atom": 37}, {"order": "spins opposed in 1/3 of the Mn–Mn pairs at 3.62 Å and 2/3 at 5.11 Å", "energy_meV_per_magnetic_atom": 50}, {"order": "parallel spins on Mn with Cu opposed and other moments on Cu", "energy_meV_per_magnetic_atom": 59}, {"order": "spins opposed in all of the Mn–Mn pairs at 3.62 Å and none at 5.11 Å", "energy_meV_per_magnetic_atom": 69}]}, "measured": ["Measured: saturation moment per atom 0.47 μB (distorted perovskite, NaMn7O12 type, 4.2 K, magnetisation isotherms).", "Measured: saturation moment per atom 0.47 μB."], "ground_state": {"method": "r²SCAN", "program": "dft", "energy_above_hull_meV_per_atom": 4}, "notes_on_the_results": {"notes": ["By their coarse meshes of k-points, the list's energies can be several meV off.", "The crystal's relaxation began in space group Immm with 20 atoms in the primitive cell, and ended within 0.03 Å of the higher symmetry of space group Im-3.", "Spins are opposed in all of the Cu–Mn pairs at 3.13 Å and in none of the Cu–Cu pairs at 3.62 Å. The pairs that O bridges at over 140° are Mn–O–Mn at 3.62 Å (142°), all parallel.", "This is the lowest state found from 11 collinear starts. The list's distances and energies, per Cu or Mn atom, are from rougher runs with fewer k-points, on the structure relaxed from parallel spins. With the two compared states relaxed and with the full k-points, the best other state whose large spins aren't parallel lies 34 meV per Cu or Mn atom higher. The list leaves out further states, from +61 up.", "It is a half-metal, with its gap in the minority spin."]}}